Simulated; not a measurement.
{"formula": "Ga2O3", "space_group": "R-3c", "property": "a dopant's or impurity's charge states, levels and formation energy", "of": {"defect": "Re on Ga's site"}, "series": ["Guests on Ga's site in Ga2O3 (R-3c)", "Re on Ga's site in different crystals"], "results": {"r²SCAN": {"method": {"name": "r²SCAN supercell at one k-point, searched from several starting structures in PBEsol, corrected for its size, and set against HSE06's band edges, with the energies of the states that are stable or nearly so from a larger supercell of 190 atoms", "program": "VASP 6.6.1 for the supercells and the alignment of the band edges, and our DFT code for the host's permittivities, gap in HSE06 and competing phases, with our own scripts for the search, the relaxations and the size correction", "known_error": "As it's run here, against 33 measured levels of 4d and 5d metals on a site (21 in Si or Ge), this method was 0.18 eV off on average, or 14% of the gap (35% at worst), and mostly too high, where guessing mid-gap is 26% off. Any that it didn't find in the gap (5) count as at its edge. That passed our mark. The tests of the method as it's run here weren't blind: the calculation, and our rules for which values count, were refined after results on those cases had been seen, though nothing was fitted to them. Formation energies were checked only for 8 interstitial 3d metals in Si, and were 0.43 eV (16%) from measured ones on average, and mostly too low.", "formation_energies": "They are VASP's, all lowered by 0.27 eV, which is our DFT code's difference from it on single points at a charge of +1, each with its own elements. That is because VASP's PAW files here are lighter. At a charge of +4 the shifted energy still lies about 0.50 eV above our DFT code's."}, "values": {"host_band_gap_in_HSE06_eV": 4.64, "stable_charges": [4, 3, 2, 1, 0], "further_charges_may_be_stable": true, "transition_levels": [{"charges": "+4/+3", "above_valence_band_eV": 1.41, "below_conduction_band_eV": 3.23}, {"charges": "+3/+2", "above_valence_band_eV": 1.81, "below_conduction_band_eV": 2.83}, {"charges": "+2/+1", "above_valence_band_eV": 2.29, "below_conduction_band_eV": 2.35}, {"charges": "+1/0", "above_valence_band_eV": null, "below_conduction_band_eV": null}], "formation_energy_with_fermi_level_at_valence_band_top_eV": {"+4": -7.41, "+3": -6.01, "+2": -4.2, "+1": -1.91, "0": null}, "formation_energy_with_fermi_level_in_mid_gap_eV": 0.41, "growth_for_these_energies": {"favours_the_defect": "most", "chemical_potentials_from_elements_at_0_K_eV": {"Re": 0.0, "Ga": -1.48}, "in_equilibrium_with": ["elemental Re", "solid ReO₂ from the Materials Project"]}, "unpaired_electrons": {"+4": 0, "+3": 1, "+2": 2, "+1": 3}, "capture_of_a_carrier": {"charge_before": 2, "captures": "electron", "zero_phonon_line_eV": 2.35, "relaxation_energy_eV": 0.89, "mean_phonon_energy_meV": 78, "huang_rhys_factor": 11.4, "classical_barrier_to_nonradiative_capture_eV": 0.59, "emission_peak_if_radiative_eV": 1.46, "emission_width_at_300_K_eV": 0.65}}, "bader_charges": {"method": "Bader's partition of r²SCAN's density in our DFT code, on VASP's structures and spins, in units of e. They are usually much smaller than formal charges.", "by_the_cell's_charge": {"+4": {"guest": 3.11, "atom_that_it_replaces": 2.01, "nearest_neighbours": [{"element": "O", "count": 6, "mean_charge": -1.13, "in_the_perfect_crystal": -1.34}]}, "+3": {"guest": 2.86, "atom_that_it_replaces": 2.01, "nearest_neighbours": [{"element": "O", "count": 6, "mean_charge": -1.19, "in_the_perfect_crystal": -1.34}]}, "+2": {"guest": 2.59, "atom_that_it_replaces": 2.01, "nearest_neighbours": [{"element": "O", "count": 6, "mean_charge": -1.24, "in_the_perfect_crystal": -1.34}]}, "+1": {"guest": 2.27, "atom_that_it_replaces": 2.01, "nearest_neighbours": [{"element": "O", "count": 6, "mean_charge": -1.28, "in_the_perfect_crystal": -1.34}]}}}, "second_code": {"method": "Our DFT code repeated the stable states in r²SCAN as single points on VASP's structures and spins, with its own PAW files and its own energies of the elements. It then searched each for a lower electronic state, with the spin free and the atoms held. The structures, the band edges, any change in a larger supercell and any hydrogen-like estimate are taken from the first calculation, so those aren't checked.", "levels_above_valence_band": {"(+4/+3)": {"VASP_eV": 1.41, "dft_eV": 1.61, "difference_as_percent_of_the_gap": 4.4}, "(+3/+2)": {"VASP_eV": 1.81, "dft_eV": 1.97, "difference_as_percent_of_the_gap": 3.6}, "(+2/+1)": {"VASP_eV": 2.29, "dft_eV": 2.43, "difference_as_percent_of_the_gap": 3.0}}, "formation_energy_from_the_elements_in_mid_gap": {"dft_eV": 1.89, "difference_as_percent": -12.4}, "search_by_charge": {"+4": "It found no state more than 0.05 eV lower.", "+3": "It found no state more than 0.05 eV lower.", "+2": "It found no state more than 0.05 eV lower.", "+1": "It found no state more than 0.05 eV lower."}}, "g0w0": {"method": "Our DFT code ran G₀W₀ from r²SCAN, without spin–orbit coupling, on the host's own cell, with a k-mesh of 3×3×3, and on the defect's closed shells, with the supercell's 80 sites and one k-point. A closed shell's quasiparticle gives the level with the atoms held, and our own code corrects that for the cell's size, taking its charge as a point. VASP's energy of the relaxation that follows is added where an electron leaves, and subtracted where one arrives. A level that takes several electrons at once is the mean of its steps. These levels weren't converged in the cell's size or checked against measurements, and a d or f level can depend strongly on the functional from which G₀W₀ starts.", "host's_gap_eV": 5.32, "levels": {"(+4/+3)": {"r²SCAN's_level_as_percent_of_HSE06's_gap": 30, "G₀W₀'s_level_above_its_valence_band_eV": 1.48, "as_percent_of_its_gap": 28, "steps": [{"from_charge": 4, "to_charge": 3, "G₀W₀'s_level_with_the_atoms_held_eV": 2.34, "r²SCAN's_relaxation_energy_eV": 0.87, "change_in_a_larger_supercell_eV": 0.01}]}}}}, "HSE06": {"method": {"name": "HSE06 supercell at one k-point, with the atoms relaxed from where r²SCAN left them after a search in PBEsol, and corrected for its size, with r²SCAN's changes of energy in a larger supercell of 190 atoms", "program": "Our DFT code, after the semilocal runs in VASP 6.6.1, with our own scripts for the search, the relaxations and the size correction", "known_error": "As it's run here, against 33 measured levels of 4d and 5d metals on a site (21 in Si or Ge), this method was 0.12 eV off on average, or 10% of the gap (32% at worst), and mostly too high, where guessing mid-gap is 26% off. Any that it didn't find in the gap (6) count as at its edge. That passed our mark. The tests of the method as it's run here weren't blind: the calculation, and our rules for which values count, were refined after results on those cases had been seen, though nothing was fitted to them."}, "values": {"host_band_gap_eV": 4.64, "stable_charges": [4, 3, 2, 1, 0], "further_charges_may_be_stable": true, "transition_levels": [{"charges": "+4/+3", "above_valence_band_eV": 1.31, "below_conduction_band_eV": 3.32}, {"charges": "+3/+2", "above_valence_band_eV": 1.74, "below_conduction_band_eV": 2.89}, {"charges": "+2/+1", "above_valence_band_eV": 2.23, "below_conduction_band_eV": 2.41}, {"charges": "+1/0", "above_valence_band_eV": null, "below_conduction_band_eV": null}], "capture_of_a_carrier": {"charge_before": 2, "captures": "electron", "zero_phonon_line_eV": 2.41, "relaxation_energy_eV": 1.06, "mean_phonon_energy_meV": 83, "huang_rhys_factor": 12.7, "classical_barrier_to_nonradiative_capture_eV": 0.43, "emission_peak_if_radiative_eV": 1.35, "emission_width_at_300_K_eV": 0.73}}}, "DD-RSH-CAM": {"method": {"name": "DD-RSH-CAM supercell at one k-point, with the atoms relaxed from where r²SCAN left them after a search in PBEsol, and corrected for its size, with r²SCAN's changes of energy in a larger supercell of 190 atoms", "program": "Our DFT code, after the semilocal runs in VASP 6.6.1, with our own scripts for the search, the relaxations and the size correction", "known_error": "As it's run here, against 31 measured levels of 4d and 5d metals on a site (21 in Si or Ge), this method was 0.17 eV off on average, or 13% of the gap (32% at worst), and mostly too high, where guessing mid-gap is 25% off. Any that it didn't find in the gap (6) count as at its edge. That passed our mark. It gave no value for 2 more. The tests of the method as it's run here weren't blind: the calculation, and our rules for which values count, were refined after results on those cases had been seen, though nothing was fitted to them."}, "values": {"host_band_gap_eV": 5.89, "stable_charges": [4, 3, 2, 1, 0], "further_charges_may_be_stable": true, "transition_levels": [{"charges": "+4/+3", "above_valence_band_eV": 1.87, "below_conduction_band_eV": 4.03}, {"charges": "+3/+2", "above_valence_band_eV": 2.29, "below_conduction_band_eV": 3.6}, {"charges": "+2/+1", "above_valence_band_eV": 2.78, "below_conduction_band_eV": 3.11}, {"charges": "+1/0", "above_valence_band_eV": 5.56, "below_conduction_band_eV": 0.33}]}}}, "formation_energy_from_the_elements_in_mid_gap": {"about": "The guest comes from its element at 0 K, and any atom that it replaces returns to its own, so no compound limits their chemical potentials. The Fermi level is in the middle of HSE06's gap, and each method has its own lowest charge there. The elements have r²SCAN's structures and magnetic orders in each method, but for weak moments and moves worth under 0.05 eV, and any change that r²SCAN found in a larger supercell is added in each. Unless it's noted otherwise, the r²SCAN and rev-vdW-DF2 values are VASP's, shifted by our DFT code's difference from it on single points in r²SCAN. The HSE06 value comes from the same code and supercells as its levels, with no dispersion forces. The rev-vdW-DF2 value comes from single points in VASP on r²SCAN's structures and spins, at each charge within 0.5 eV of the lowest in r²SCAN. HSE06's and rev-vdW-DF2's formation energies haven't been checked against measurements. The charge in mid-gap is +1 in r²SCAN, +2 in rev-vdW-DF2. The shift of VASP's values is 0.27 eV downwards.", "r²SCAN": {"program": "VASP, shifted towards our DFT code", "charge": 1, "energy_eV": 1.89}, "HSE06": {"no_value": "It isn't settled in this method."}, "rev-vdW-DF2": {"program": "VASP, shifted towards our DFT code", "charge": 2, "energy_eV": 1.99}, "agreement": {"on_the_sign": "they agree", "spread_eV": 0.1, "spread_as_percent_of_the_mean_size": 5}}, "explaining_quantities": {"about": "These are for the first supercell, and the charges that came out stable, except those whose energy is only an estimate. Each functional relaxes from the last one's structure, and stops once it's predicted to gain under 8 meV more (16 in r²SCAN, after its first step), so distances may be a few hundredths of an Å off its own minimum, or still the last one's. One k-point can split bonds that should be equal, by as much as 6% for a soft centre in a narrow gap, and so a splitting of that size doesn't show a real distortion. A guest's move off its site may be false too. Orbitals are Kohn–Sham ones at the supercell's one k-point, which misses the band edges, and count from that functional's own valence-band top with no correction for the cell's charge, so they aren't transition levels. The nearest atoms needn't all be bonded.", "host_band_edges_on_r²SCAN's_structure_with_the_mean_potentials_aligned": {"r²SCAN": {"valence_band_top_eV": 0.0, "conduction_band_bottom_eV": 3.54}, "HSE06": {"valence_band_top_eV": -0.8, "conduction_band_bottom_eV": 3.83}}, "host_static_permittivity_in_r²SCAN_principal_values": [12.3, 12.3, 18.1], "r²SCAN": {"moments_and_shares": "within VASP's atomic spheres", "nearest_atoms_of_the_replaced_atom_Å": {"O": [1.93, 1.93, 1.93, 2.07, 2.07, 2.07]}, "by_charge": {"+4": {"nearest_atoms_Å": {"O": [1.81, 1.81, 1.81, 1.97, 1.98, 1.98]}, "guest_off_its_site_Å": 0.12, "largest_move_of_a_host_atom_Å": 0.27, "the_cell's_moment_μB": 0, "highest_filled_orbital": {"eV": -0.22, "percent_on_the_guest": 0}, "lowest_empty_orbital": {"eV": 1.72, "percent_on_the_guest": 60}}, "+3": {"nearest_atoms_Å": {"O": [1.8, 1.89, 1.91, 1.99, 1.99, 2.02]}, "guest_off_its_site_Å": 0.1, "largest_move_of_a_host_atom_Å": 0.21, "the_cell's_moment_μB": 1, "moment_on_the_guest_μB": 0.79, "highest_filled_orbital": {"eV": 1.24, "percent_on_the_guest": 59}, "lowest_empty_orbital": {"eV": 1.87, "percent_on_the_guest": 62}}, "+2": {"nearest_atoms_Å": {"O": [1.92, 1.92, 1.96, 2.01, 2.03, 2.03]}, "guest_off_its_site_Å": 0.1, "largest_move_of_a_host_atom_Å": 0.18, "the_cell's_moment_μB": 2, "moment_on_the_guest_μB": 1.61, "highest_filled_orbital": {"eV": 1.45, "percent_on_the_guest": 62}, "lowest_empty_orbital": {"eV": 2.03, "percent_on_the_guest": 67}}, "+1": {"nearest_atoms_Å": {"O": [2.0, 2.0, 2.0, 2.05, 2.05, 2.05]}, "guest_off_its_site_Å": 0.09, "largest_move_of_a_host_atom_Å": 0.12, "the_cell's_moment_μB": 3, "moment_on_the_guest_μB": 2.5, "highest_filled_orbital": {"eV": 1.73, "percent_on_the_guest": 68}, "lowest_empty_orbital": {"eV": 4.05, "percent_on_the_guest": 79}}}}, "HSE06": {"moments_and_shares": "Hirshfeld's and Voronoi's, in our DFT code", "nearest_atoms_of_the_replaced_atom_Å": {"O": [1.93, 1.93, 1.93, 2.07, 2.07, 2.07]}, "by_charge": {"+4": {"nearest_atoms_Å": {"O": [1.78, 1.78, 1.78, 1.96, 1.96, 1.96]}, "guest_off_its_site_Å": 0.11, "largest_move_of_a_host_atom_Å": 0.27, "the_cell's_moment_μB": 0, "highest_filled_orbital": {"eV": -0.23, "percent_on_the_guest": 0}, "lowest_empty_orbital": {"eV": 3.01, "percent_on_the_guest": 49}}, "+3": {"nearest_atoms_Å": {"O": [1.77, 1.86, 1.89, 1.97, 1.97, 2.0]}, "guest_off_its_site_Å": 0.1, "largest_move_of_a_host_atom_Å": 0.25, "the_cell's_moment_μB": 1, "moment_on_the_guest_μB": 0.71, "highest_filled_orbital": {"eV": 1.32, "percent_on_the_guest": 47}, "lowest_empty_orbital": {"eV": 3.23, "percent_on_the_guest": 52}}, "+2": {"nearest_atoms_Å": {"O": [1.87, 1.88, 1.97, 1.99, 2.02, 2.03]}, "guest_off_its_site_Å": 0.1, "largest_move_of_a_host_atom_Å": 0.2, "the_cell's_moment_μB": 2, "moment_on_the_guest_μB": 1.47, "highest_filled_orbital": {"eV": 1.51, "percent_on_the_guest": 50}, "lowest_empty_orbital": {"eV": 3.47, "percent_on_the_guest": 56}}, "+1": {"nearest_atoms_Å": {"O": [1.99, 1.99, 1.99, 2.03, 2.03, 2.03]}, "guest_off_its_site_Å": 0.09, "largest_move_of_a_host_atom_Å": 0.13, "the_cell's_moment_μB": 3, "moment_on_the_guest_μB": 2.29, "highest_filled_orbital": {"eV": 1.88, "percent_on_the_guest": 56}, "lowest_empty_orbital": {"eV": 5.5, "percent_on_the_guest": 63}}}}, "DD-RSH-CAM": {"moments_and_shares": "Hirshfeld's and Voronoi's, in our DFT code", "nearest_atoms_of_the_replaced_atom_Å": {"O": [1.93, 1.93, 1.93, 2.07, 2.07, 2.07]}, "by_charge": {"+4": {"nearest_atoms_Å": {"O": [1.76, 1.76, 1.76, 1.97, 1.97, 1.97]}, "guest_off_its_site_Å": 0.1, "largest_move_of_a_host_atom_Å": 0.28, "the_cell's_moment_μB": 0, "highest_filled_orbital": {"eV": -0.24, "percent_on_the_guest": 0}, "lowest_empty_orbital": {"eV": 4.25, "percent_on_the_guest": 50}}, "+3": {"nearest_atoms_Å": {"O": [1.74, 1.86, 1.88, 1.98, 1.98, 2.01]}, "guest_off_its_site_Å": 0.09, "largest_move_of_a_host_atom_Å": 0.26, "the_cell's_moment_μB": 1, "moment_on_the_guest_μB": 0.74, "highest_filled_orbital": {"eV": 1.12, "percent_on_the_guest": 45}, "lowest_empty_orbital": {"eV": 4.48, "percent_on_the_guest": 52}}, "+2": {"nearest_atoms_Å": {"O": [1.87, 1.88, 1.97, 1.99, 2.02, 2.03]}, "guest_off_its_site_Å": 0.09, "largest_move_of_a_host_atom_Å": 0.2, "the_cell's_moment_μB": 2, "moment_on_the_guest_μB": 1.52, "highest_filled_orbital": {"eV": 1.36, "percent_on_the_guest": 48}, "lowest_empty_orbital": {"eV": 4.73, "percent_on_the_guest": 57}}, "+1": {"nearest_atoms_Å": {"O": [1.99, 1.99, 1.99, 2.03, 2.03, 2.03]}, "guest_off_its_site_Å": 0.09, "largest_move_of_a_host_atom_Å": 0.14, "the_cell's_moment_μB": 3, "moment_on_the_guest_μB": 2.36, "highest_filled_orbital": {"eV": 1.73, "percent_on_the_guest": 55}, "lowest_empty_orbital": {"eV": 7.07, "percent_on_the_guest": 54}}, "0": {"nearest_atoms_Å": {"O": [2.05, 2.06, 2.06, 2.08, 2.08, 2.08]}, "guest_off_its_site_Å": 0.08, "largest_move_of_a_host_atom_Å": 0.11, "the_cell's_moment_μB": 2, "moment_on_the_guest_μB": 1.62, "highest_filled_orbital": {"eV": 4.41, "percent_on_the_guest": 68}, "lowest_empty_orbital": {"eV": 7.19, "percent_on_the_guest": 1}}}}}, "structure": {"host": {"relaxed_in": "r²SCAN", "relaxed_by": "our DFT code", "cell": {"a": 4.986, "c": 13.444}, "sites": [["Ga", "12c", 0, 0, 0.1446], ["O", "18e", 0.3036, 0, 0.25]], "starting_structure": "a measured one from the Crystallography Open Database"}, "defect_in_r²SCAN": {"supercell_vectors_Å": [[-4.986, -8.635, 0.0], [-9.971, 0.0, 0.0], [-4.986, -2.878, -8.962]], "the_16_nearest_atoms_from_the_guest_by_charge_Å": {"+4": [["O", -1.58, 0.02, -0.89], ["O", 0.78, -1.37, -0.89], ["O", 0.8, 1.36, -0.89], ["O", 1.5, 0.05, 1.29], ["O", -0.71, -1.32, 1.29], ["O", -0.79, 1.27, 1.29], ["Ga", 0.0, 0.0, 2.98], ["Ga", -2.62, 1.55, 0.53], ["Ga", -0.04, -3.04, 0.54], ["Ga", 2.66, 1.49, 0.54], ["O", -1.46, -2.88, -0.92], ["O", 3.22, 0.18, -0.92], ["O", -1.76, 2.71, -0.92], ["Ga", -2.52, -1.54, -1.83], ["Ga", 2.6, -1.41, -1.83], ["Ga", -0.08, 2.96, -1.84]], "+3": [["O", 0.75, -1.35, -0.93], ["O", 0.86, 1.44, -0.87], ["O", -1.67, 0.09, -0.92], ["O", -0.8, 1.27, 1.3], ["O", 1.5, 0.06, 1.3], ["O", -0.76, -1.32, 1.33], ["Ga", -0.02, -0.01, 2.95], ["Ga", 2.59, 1.51, 0.51], ["Ga", -0.06, -3.01, 0.56], ["Ga", -2.61, 1.53, 0.52], ["O", -1.48, -2.86, -0.9], ["O", 3.22, 0.17, -0.92], ["O", -1.77, 2.74, -0.9], ["Ga", -2.53, -1.49, -1.79], ["Ga", -0.07, 2.93, -1.8], ["Ga", 2.58, -1.4, -1.83]], "+2": [["O", -1.68, 0.08, -0.93], ["O", 0.8, -1.49, -0.92], ["O", 0.94, 1.44, -0.94], ["O", 1.52, 0.04, 1.32], ["O", -0.74, -1.34, 1.34], ["O", -0.78, 1.32, 1.34], ["Ga", -0.01, 0.01, 2.92], ["Ga", -0.01, -2.97, 0.52], ["Ga", 2.59, 1.49, 0.5], ["Ga", -2.57, 1.52, 0.52], ["O", -1.48, -2.87, -0.91], ["O", -1.74, 2.74, -0.9], ["O", 3.25, 0.16, -0.91], ["Ga", -2.51, -1.49, -1.79], ["Ga", 2.55, -1.41, -1.79], ["Ga", -0.03, 2.92, -1.78]], "+1": [["O", 0.79, -1.59, -0.92], ["O", -1.77, 0.12, -0.92], ["O", 0.99, 1.48, -0.92], ["O", 1.55, 0.03, 1.35], ["O", -0.75, -1.35, 1.35], ["O", -0.8, 1.33, 1.35], ["Ga", 0.0, 0.0, 2.87], ["Ga", 0.0, -2.95, 0.51], ["Ga", -2.56, 1.48, 0.51], ["Ga", 2.56, 1.48, 0.5], ["O", -1.5, -2.88, -0.91], ["O", 3.25, 0.14, -0.91], ["O", -1.74, 2.75, -0.91], ["Ga", -2.5, -1.46, -1.76], ["Ga", 2.52, -1.43, -1.76], ["Ga", -0.02, 2.9, -1.76]]}}}, "notes": {"on all the methods": ["Charges from +4 to 0 were calculated, in a supercell of 80 atoms whose images lie 10.0 Å apart. There, at one mean-value k-point, away from Γ, VASP relaxed 44 defect structures with PBEsol, and then, with r²SCAN, the best at each charge that the defect held. A relaxation stops, often at its first step in the second functional, once it is predicted to gain under 4 meV more in the first or 8 meV in the second (16 after its first step), and that gain is counted. One that runs out of steps may have up to 50 meV left. The size correction (after Kumagai and Oba) uses a static permittivity of 12.3 to 18.1 by axis. Of the structures in PBEsol, 20 began from random distortions, at charges of +4, +3, +2, +1 and 0. Where PBEsol left other forms near the best there, the lowest few were relaxed in r²SCAN too. That stage found no clearly lower state that is counted.", "Only the nearest neighbours are listed, so longer bonds may be left out.", "Every value leaves out spin–orbit coupling, which in r²SCAN hardly changes the host's gap. It is strong in the 5d shell of Re, so any level or spin that involves that shell is less sure.", "The host was relaxed with its symmetry kept. On a coarser k-mesh that both codes took, VASP's gap with the supercell's PAW files differs from our DFT code's in HSE06 by −0.019 eV (−0.4%), and in DD-RSH-CAM by −0.041 eV (−0.7%). The conduction-band bottom is set by our DFT code's gap, so depths below it from VASP's cells would change by as much against VASP's own.", "DD-RSH-CAM's share of exact exchange comes from the electronic permittivity in r²SCAN, and wasn't made self-consistent. Fitted to the screening in the random-phase approximation on r²SCAN's bands, its inverse range is 1.53 Å⁻¹.", "The search can still miss a lower structure. In 91 settled defects of a random sample, twelve further random starting structures at each charge that they held lowered the least energy at some Fermi level by over 0.1 eV in 11, in r²SCAN's first supercell. The median of those falls was 0.4 eV (17% of the gap), and the largest 1.9 eV. Counting unstable charges too, 27 of 424 states fell by over 0.1 eV. This record's values include no such further random structures.", "To scale any error here, 0.1 eV is 2.2% of this crystal's gap in HSE06. The tests and other runs of ours that the methods' notes cite mostly used earlier builds of the programs."], "on r²SCAN": ["In r²SCAN the two codes differ on the level (+4/+3) by 0.20 eV, or 4% of the gap.", "Aligned by the mean electrostatic potential, HSE06's valence-band top lies 0.80 eV below r²SCAN's, and its conduction-band bottom 0.29 eV above r²SCAN's, whose gap is 3.54 eV with the supercell's settings. Unless it is said below, a deep level stays put while those edges move, so its depth changes by that edge's shift.", "That changed their energies by +0.03 eV at +4, +0.05 eV at +3, +0.03 eV at +2, +0.01 eV at +1 and −0.02 eV at 0. The results include those changes, while the structures and the relaxation that follows a capture are the first cell's. Any other charge takes the change of the nearest one that was repeated. Counting from the valence-band top, the first cell alone gave (+4/+3) at 1.39 eV; (+3/+2) at 1.83 eV; (+2/+1) at 2.31 eV; (+1/0) not settled.", "The level (+1/0) isn't given: a further electron may well be held like the one before it, but this method can't show how deeply. It isn't known whether the defect can turn negative.", "At a charge of +4, it has 6 O at 1.81 to 1.98 Å, where Ga had 6 O at 1.93 to 2.07 Å. At a charge of +3, with one unpaired electron and 75% of the atoms' spin on one Re, it has 6 O at 1.80 to 2.02 Å, where Ga had 6 O at 1.93 to 2.07 Å. At a charge of +2, with two unpaired electrons and 82% of the atoms' spin on one Re, it has 6 O at 1.92 to 2.03 Å, where Ga had 6 O at 1.93 to 2.07 Å. At a charge of +1, with three unpaired electrons and 86% of the atoms' spin on one Re, it has 6 O at 2.00 to 2.05 Å, where Ga had 6 O at 1.93 to 2.07 Å.", "At a charge of +2 the defect can capture an electron from the conduction-band bottom, which frees 2.35 eV. The atoms then move, by 1.4 amu^½ Å in mass-weighted distance, and give 0.89 eV to phonons, so the emission peaks at 1.46 eV. Of that relaxation, 0.36 eV is the correction for the cell's size, mostly for the ions' polarisation beyond it. The motion and its forces are only those within the cell. By the forces that set off that motion, the phonons' mean energy is 78 meV, and so the Huang–Rhys factor is 11. That makes the band 0.62 eV wide at half its height in the cold, and 0.65 eV at 300 K. The two states' parabolas cross 0.59 eV up, which is the classical barrier to capture without light. Any error in HSE06's gap passes into these energies. Stiff modes rule the phonons' mean energy, so the Huang–Rhys factor is a lower bound. This isn't the light of a transition within Re's own d or f shells, which wasn't calculated. In our tests of an earlier version of this method in GaN, emission peaks were 0.15 to 0.9 eV too low, or 4 to 26% of its gap.", "Where Re has a partly filled d or f shell, its levels are less sure, since r²SCAN misplaces such a shell.", "These further numbers aren't settled. By r²SCAN's own states, at +4, +3, +2, +1 and 0, (+1/0) lies 0.03 eV inside the conduction band.", "These numbers aren't settled, and are only for information. With the Fermi level at the valence-band top, the formation energy came out at 2.71 eV or less at a charge of 0. A bound isn't a run's energy, but that of the next charge with a weakly bound carrier added.", "O₂ is taken as no richer than at 1000 K and 1 bar, and all else is at 0 K. With the Fermi level less than 2.10 eV above the valence-band top its energy is below zero, so it would form until it had pushed the Fermi level back.", "The size correction reaches 2.4 eV in the first supercell, so the energy at a charge of +4 is less sure. HSE06 often makes so wide a gap too narrow, by a few tenths of an eV or, in the widest, by over 2 eV, so levels may lie further from one edge or both than is given, and one just inside the true gap may be missed. The edges' error also passes into the formation energies of charged states, and of those with a shallow or localised carrier.", "The chemical potentials rest on energies at 0 K in r²SCAN, by our DFT code, of the elements, the host and any competing phases, each relaxed within its symmetry and searched for lower magnetic states in small cells. Those phases were picked from lists of known and predicted crystals by earlier calculations and learned potentials' estimates, so one may have been missed. Unmeasured cells that seem to be only the host with a little of the guest weren't counted."], "on HSE06": ["Our DFT code then relaxed the perfect cell and five of the defect's structures in HSE06, on the same lattice. The perfect cell's atoms hardly moved. The valence-band top and the gap of 4.64 eV are HSE06's by our DFT code for the crystal's own cell, whose atoms were relaxed likewise, but on a k-mesh and with its symmetry kept. That hardly changed the gap.", "At each structure's end our DFT code searched for a lower electronic state, with the net spin free. The atoms were held in that search, so it can miss a state that is lower only once they have moved. For the states that count it found none more than 0.03 eV lower.", "That changed their energies by +0.03 eV at +4, +0.05 eV at +3, +0.03 eV at +2, +0.01 eV at +1 and −0.02 eV at 0. HSE06 wasn't run in that cell, and its energies at those charges are given the same changes. Any other charge takes the change of the nearest one that was repeated.", "As the Fermi level rises through the gap, the defect's charge goes from +4 to +3, then +2, then +1, then 0. (+4/+3) lies 1.31 eV above the valence-band top and 3.32 eV below the conduction-band bottom. (+3/+2) lies 1.74 eV above the valence-band top and 2.89 eV below the conduction-band bottom. (+2/+1) lies 2.23 eV above the valence-band top and 2.41 eV below the conduction-band bottom. (+1/0) isn't settled: at a charge of 0, a further electron may well be held like the one before it, but this method can't show by how much. It isn't known whether the defect can turn negative.", "Counting from the valence-band top, the study from r²SCAN's energies, in the same gap, has (+4/+3) at 1.40 eV; (+3/+2) at 1.81 eV; (+2/+1) at 2.29 eV; (+1/0) not settled.", "At a charge of +4, it has 6 O at 1.78 to 1.96 Å, where Ga had 6 O at 1.93 to 2.07 Å. At a charge of +3, with one unpaired electron and 68% of the atoms' spin on one Re, it has 6 O at 1.77 to 2.00 Å, where Ga had 6 O at 1.93 to 2.07 Å. At a charge of +2, with two unpaired electrons and 74% of the atoms' spin on one Re, it has 6 O at 1.87 to 2.03 Å, where Ga had 6 O at 1.93 to 2.07 Å. At a charge of +1, with three unpaired electrons and 77% of the atoms' spin on one Re, it has 6 O at 1.99 to 2.03 Å, where Ga had 6 O at 1.93 to 2.07 Å.", "The defect's own relaxation in HSE06 gained 0.11 eV at +4, 0.08 eV at +3, 0.09 eV at +2, 0.02 eV at +1 and 0.04 eV at 0.", "At a charge of +2 the defect can capture an electron from the conduction-band bottom, which frees 2.41 eV. The atoms then move, by 1.5 amu^½ Å in mass-weighted distance, and give 1.06 eV to phonons, so the emission peaks at 1.35 eV. Of that relaxation, 0.38 eV is the correction for the cell's size, mostly for the ions' polarisation beyond it. The motion and its forces are only those within the cell. By the forces that set off that motion, the phonons' mean energy is 83 meV, and so the Huang–Rhys factor is 13. That makes the band 0.70 eV wide at half its height in the cold, and 0.73 eV at 300 K. The two states' parabolas cross 0.43 eV up, which is the classical barrier to capture without light. Any error in HSE06's gap passes into these energies. Stiff modes rule the phonons' mean energy, so the Huang–Rhys factor is a lower bound. This isn't the light of a transition within Re's own d or f shells, which wasn't calculated. This hybrid's light, as it's calculated here, wasn't checked against measurement.", "Where Re has a partly filled d or f shell, its levels are less sure, since its starting structures and spins come from semilocal functionals, and a hybrid too can misplace such a shell.", "These further numbers aren't settled. By HSE06's own states, at +4, +3, +2, +1 and 0, (+1/0) lies 0.03 eV inside the conduction band.", "HSE06 often makes so wide a gap too narrow, by a few tenths of an eV or, in the widest, by over 2 eV, so levels may lie further from one edge or both than is given, and one just inside the true gap may be missed."], "on DD-RSH-CAM": ["Our DFT code then relaxed the perfect cell and five of the defect's structures in DD-RSH-CAM, on the same lattice. The perfect cell's atoms moved by up to 0.01 Å, which gained 0.00 eV, and the defect's structures were given the same moves beforehand. The valence-band top and the gap of 5.89 eV are DD-RSH-CAM's by our DFT code for the crystal's own cell, whose atoms were relaxed likewise, but on a k-mesh and with its symmetry kept. That hardly changed the gap. DD-RSH-CAM's share of exact exchange falls from 100% at short range to 25% at long range, which is the inverse of the crystal's electronic permittivity, and is half way between at 0.3 Å.", "At each structure's end our DFT code searched for a lower electronic state, with the net spin free. The atoms were held in that search, so it can miss a state that is lower only once they have moved. For the states that count it found none more than 0.03 eV lower.", "That changed their energies by +0.03 eV at +4, +0.05 eV at +3, +0.03 eV at +2, +0.01 eV at +1 and −0.02 eV at 0. DD-RSH-CAM wasn't run in that cell, and its energies at those charges are given the same changes. Any other charge takes the change of the nearest one that was repeated.", "No negative state was found to be stable in the gap.", "Counting from the valence-band top, the study from r²SCAN's energies, in HSE06's gap of 4.6 eV, has (+4/+3) at 1.40 eV; (+3/+2) at 1.81 eV; (+2/+1) at 2.29 eV; (+1/0) not settled. That puts (+4/+3) 3.23 eV, (+3/+2) 2.83 eV and (+2/+1) 2.35 eV below HSE06's conduction-band bottom.", "At a charge of +3, with one unpaired electron and 68% of the atoms' spin on one Re, it has 6 O at 1.74 to 2.01 Å, where Ga had 6 O at 1.93 to 2.07 Å. At a charge of +2, with two unpaired electrons and 76% of the atoms' spin on one Re, it has 6 O at 1.87 to 2.03 Å, where Ga had 6 O at 1.93 to 2.07 Å. At a charge of +1, with three unpaired electrons and 79% of the atoms' spin on one Re, it has 6 O at 1.99 to 2.03 Å, where Ga had 6 O at 1.93 to 2.07 Å. At a charge of 0, with two unpaired electrons and 81% of the atoms' spin on one Re, it has 6 O at 2.05 to 2.08 Å, where Ga had 6 O at 1.93 to 2.07 Å.", "The defect's own relaxation in DD-RSH-CAM gained 0.24 eV at +4, 0.16 eV at +3, 0.12 eV at +2, 0.03 eV at +1 and 0.04 eV at 0.", "Of that relaxation, 0.39 eV is the correction for the cell's size, mostly for the ions' polarisation beyond it. The motion and its forces are only those within the cell. By the forces that set off that motion, the phonons' mean energy is 86 meV, and so the Huang–Rhys factor is 13. That makes the band 0.74 eV wide at half its height in the cold, and 0.76 eV at 300 K. The two states' parabolas cross 0.86 eV up, which is the classical barrier to capture without light. Any error in DD-RSH-CAM's gap passes into these energies. Stiff modes rule the phonons' mean energy, so the Huang–Rhys factor is a lower bound. This isn't the light of a transition within Re's own d or f shells, which wasn't calculated. This hybrid's light, as it's calculated here, wasn't checked against measurement.", "Where Re has a partly filled d or f shell, its levels are less sure, since its starting structures and spins come from semilocal functionals, and a hybrid too can misplace such a shell. No run was made at a negative charge, since the search stops where PBEsol shows no level of the defect's own for more electrons, so such a state isn't ruled out.", "In our tests on oxides of Zn, Cd or main-group metals, DD-RSH-CAM's gap was usually wider than the measured one, in nine of them by 0.7 eV on average. So this gap may be too wide, and levels may lie nearer one edge or both than is given."]}, "run_times": ["HSE06 single point, with a search for lower states, in our DFT code, 2 runs (80 atoms): 212 to 924 s each on 8 vCPUs (AMD EPYC, Intel Xeon).", "HSE06 relaxation, with a search for lower states, in our DFT code, 6 runs (80 atoms): 111 to 2,904 s each on 8 vCPUs (AMD EPYC, Intel Xeon).", "HSE06 band edges of the host in our DFT code (10 atoms): 11 s on 16 vCPUs (AMD EPYC).", "HSE06 relaxation of the host's own cell in our DFT code (10 atoms): 19 s on 8 vCPUs (AMD EPYC).", "DD-RSH-CAM single point, with a search for lower states, in our DFT code, 2 runs (80 atoms): 341 to 680 s each on 8 vCPUs (AMD EPYC, Intel Xeon).", "DD-RSH-CAM relaxation, with a search for lower states, in our DFT code, 6 runs (80 atoms): 235 to 4,838 s each on 8 vCPUs (AMD EPYC, Intel Xeon).", "DD-RSH-CAM band edges of the host in our DFT code (10 atoms): 16 s on 16 vCPUs (AMD EPYC).", "DD-RSH-CAM relaxation of the host's own cell in our DFT code (10 atoms): 51 s on 8 vCPUs (AMD EPYC).", "DD-RSH-CAM band edges of the host in our DFT code (10 atoms): 34 s on 8 vCPUs (AMD EPYC).", "HSE06 single point of a reference in our DFT code, 2 runs (2 to 4 atoms): 37 to 48 s each on 8 vCPUs (AMD EPYC).", "r²SCAN single point, with a search for lower states, in our DFT code, 5 runs (80 atoms): 33 to 279 s each on 8 vCPUs (AMD EPYC, Intel Xeon).", "r²SCAN single point of a reference in our DFT code, 2 runs (2 to 4 atoms): 4 to 6 s each on 8 vCPUs (AMD EPYC).", "G₀W₀ of the host in our DFT code (10 atoms): 5 s on 16 vCPUs (AMD EPYC).", "G₀W₀ of a doped supercell in our DFT code (80 atoms): 96 s on 16 vCPUs (Intel Xeon)."]}